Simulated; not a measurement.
{"formula": "Y2Ni4SbAs3", "space_group": "P-4m2", "property": "Bader charges", "method": {"name": "r²SCAN, with Bader's analysis of the density", "program": "our DFT code", "known_error": "In our tests on over 100 crystals, our DFT code's and VASP's mean charges of an element differed by 0.01 e in the median, and by about 0.3 e at most, in perchlorates, where our DFT code's match a calculation with all the electrons."}, "notes": ["Sites are numbered by element in the order of the structure's list, and are given only where an element's atoms differ by 0.05 e or more.", "A Bader charge is not an oxidation state: in a salt it's usually smaller, and in an alloy it also counts how the atoms share the space.", "Our own script averages the atoms' charges, and gives any maximum of the density on a bond between two like atoms of a non-metal or metalloid to those atoms.", "Electrons between the atoms, as in an electride, count as an atom's unless the density has a maximum there.", "The values leave out spin–orbit coupling."], "structure": {"cell": {"a": 4.139, "c": 9.756}, "sites": [["Y", "2g", 0, 0.5, 0.2288], ["Ni", "1a", 0, 0, 0], ["Ni", "1b", 0.5, 0.5, 0], ["Ni", "2g", 0, 0.5, 0.638], ["Sb", "1c", 0.5, 0.5, 0.5], ["As", "1d", 0, 0, 0.5], ["As", "2g", 0, 0.5, 0.874]], "relaxed_in": "r²SCAN", "starting_structure": "a calculated one from the Alexandria database"}, "values": {"mean_charges_e": {"Y": 1.75, "Ni": -0.3, "Sb": -0.06, "As": -0.74}, "charges_of_unlike_sites_e": {"Ni1": -0.2, "Ni2": -0.2, "Ni3": -0.41, "As1": -0.51, "As2": -0.86}, "mean_basin_volumes_Å3": {"Y": 15.4, "Ni": 13.9, "Sb": 21.3, "As": 19.8}}, "ground_state": {"method": "r²SCAN", "program": "our DFT code", "energy_above_hull_meV_per_atom": 126, "magnetic_order": "none"}, "run_times": {"this_property": ["Our DFT code, r²SCAN single point with Bader charges (10 atoms, 576 k-points): 1.7 min on 4 vCPUs (Intel Xeon)."]}}